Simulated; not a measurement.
{"formula": "PbV2O6", "space_group": "Pnma", "property": "band gap", "method": {"name": "HSE06, without phonons or spin–orbit coupling, but for the values that name the coupling", "program": "dft", "known_error": "In our tests on 25 oxides of early transition metals to which it gave 2 to 4 eV, HSE06 missed the measured gap, mostly an edge of absorption, by 0.4 eV on average, and was usually too wide."}, "notes": ["The change that spin–orbit coupling makes to the gap is from HSE06 made self-consistent with it.", "Coordinates of k are in the reciprocal axes of the conventional cell.", "The remaining notes are on the crystal's structure and ground state.", "A real form can lie above another if it is made at high pressure or temperature. DFT can also misrank two forms, as r²SCAN puts rutile above anatase, and hcp Co above bcc."], "caution": "The crystal's structure or ground state is in some doubt; see the notes after the results.", "structure": {"cell": {"a": 9.771, "b": 3.628, "c": 12.876}, "sites": [["Pb", "4c", 0.1319, 0.25, 0.1171], ["V", "4c", 0.0052, 0.25, 0.6318], ["V", "4c", 0.2396, 0.25, 0.4053], ["O", "4c", 0.0317, 0.25, 0.4041], ["O", "4c", 0.1726, 0.25, 0.6049], ["O", "4c", 0.2783, 0.25, 0.2842], ["O", "4c", 0.3113, 0.25, 0.928], ["O", "4c", 0.3904, 0.25, 0.4723], ["O", "4c", 0.4811, 0.25, 0.7419]], "relaxed_in": "r²SCAN", "starting_structure": "a calculated one from the Materials Project"}, "values": {"band_gap_eV": 3.37, "gap_type": "indirect", "valence_top_at": "Γ", "conduction_bottom_at": "zone-boundary point k = (0, 0.5, 0.5)", "least_direct_gap_eV": 3.46, "least_direct_gap_at": "Γ", "band_gap_with_spin_orbit_eV": 3.31, "least_direct_gap_with_spin_orbit_eV": 3.41}, "measured": ["Measured: band gap 2.6 eV."], "ground_state": {"method": "r²SCAN", "program": "dft", "energy_above_hull_meV_per_atom": 11, "band_gap_eV": 2.39, "band_gap_with_spin_orbit_eV": 2.34, "magnetic_order": "none"}, "notes_on_the_results": {"notes": ["The remaining notes are on the crystal's structure and ground state.", "Another structure of this formula, one from the Materials Project in space group C2/m, lies 7 meV per atom below the crystal."]}, "run_times": {"this_property": ["HSE06 single point with band energies, 2 runs (36 atoms): 40 s (10 k-points, bands at 2 k-points) and 1.9 min (24 k-points, bands at 5 k-points) on 16 vCPUs (Intel Xeon).", "HSE06+SOC single point with band energies (36 atoms, 10 k-points, bands at 2 k-points): 5.2 min on 32 vCPUs (Intel Xeon).", "Together these used 3.5 vCPU-hours."]}}